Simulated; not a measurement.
{"formula": "Ag2Al2Se3S", "space_group": "C2", "property": "point defect", "of": {"defect": "Ag vacancy"}, "method": {"name": "HSE06 supercell at one k-point, with the atoms held where r²SCAN left them after a search in PBEsol, and corrected for its size", "program": "VASP 6.6.1, with our DFT code for the band gap and the permittivities, and pydefect 0.10.1 for the correction", "known_error": "This sort of defect wasn't checked systematically, but donors' levels deeper than 0.1 eV were 0.3 eV from measured ones on average, and anion vacancies' 0.5 eV."}, "notes": ["Charges from +1 to −1 were calculated, in a supercell of 48 atoms whose images lie 10.9 Å apart. There, at one mean-value k-point, away from Γ, VASP relaxed six defect structures with PBEsol, and then, with r²SCAN, the best at each charge that the defect held. A relaxation stops, often at its first step in the second functional, once it is predicted to gain under 4 meV more in the first or 8 meV in the second, and that gain is counted. One that runs out of steps may have up to 50 meV left. The size correction (after Kumagai and Oba) uses a static permittivity of 8.0 to 8.5 by axis.", "The remaining notes are on the crystal's structure and ground state.", "r²SCAN puts Cu's and Ag's filled d levels too high, so such a compound's gap is typically 0.6 to 1.1 eV too narrow, and can close."], "caution": "Some of these results are doubtful; see the notes after them.", "values": {"host_band_gap_eV": 2.5, "stable_charges": [0, -1], "transition_levels": [{"charges": "0/-1", "above_valence_band_eV": null, "below_conduction_band_eV": null}]}, "structure": {"cell": {"a": 12.223, "b": 5.982, "c": 5.883, "beta": 118.28}, "sites": [["Ag", "4c", 0.1158, 0, 0.8415], ["Al", "4c", 0.1233, 0.489, 0.3775], ["Se", "2a", 0, 0.7069, 0], ["Se", "4c", 0.2539, 0.7348, 0.7204], ["S", "2b", 0, 0.296, 0.5]], "relaxed_in": "r²SCAN", "starting_structure": "a calculated one from the Open Quantum Materials Database"}, "ground_state": {"method": "r²SCAN", "program": "our DFT code", "energy_above_hull_meV_per_atom": 3, "magnetic_order": "none"}, "notes_on_the_results": {"notes": ["VASP then ran HSE06 on three of the defect's structures and on the perfect cell, with the atoms held. Those are the states that were stable in r²SCAN or might become so, and the hybrid hasn't tested any other charge. The valence-band top is the perfect cell's highest level, moved by r²SCAN's step from its k-point to the true top, and the gap of 2.5 eV is HSE06's by our DFT code.", "A carrier is widely spread in the hybrid. In so small a cell its exchange with itself and the size correction then make its level too deep, so that isn't settled. In our tests such acceptors came out 0.15 to 0.35 eV deeper than measured.", "As the Fermi level rises through the gap, the defect's charge goes from 0 to −1. (0/−1) isn't settled, and came out 0.23 eV above the valence-band top and 2.27 eV below the conduction-band bottom. No positive state was found to be stable in the gap.", "Counting from the valence-band top, the study from r²SCAN's energies, in the same gap, has (0/−1) shallow, about 0.13 eV from the valence-band top by a hydrogen-like model.", "At a charge of −1, its nearest S (at first 2.55 Å away) moves about 0.1 Å inwards, and its 3 nearest Se (at first 2.65 to 2.69 Å away) move about 0.15 Å inwards. At a charge of 0, with one unpaired electron, its nearest S (at first 2.55 Å away) moves about 0.1 Å inwards, and its 3 nearest Se (at first 2.65 to 2.69 Å away) move about 0.15 Å inwards.", "At a charge of 0 a carrier has a wide orbital, which in so small a cell gains up to 0.12 eV too much by exchange with itself, so it may be bound that much less.", "HSE06 often makes so wide a gap too narrow, by a few tenths of an eV or, in the widest, by over 2 eV, so levels may lie further from one edge or both than is given, and one just inside the true gap may be missed."]}, "run_times": {"this_property": ["Our DFT code, r²SCAN single point (8 atoms, 60 k-points): 11 s on 4 vCPUs (AMD EPYC).", "Our DFT code, HSE06 single point with band energies (8 atoms, 60 k-points, bands at 3 k-points): 76 s on 16 vCPUs (AMD EPYC).", "Our DFT code, r²SCAN single point with band energies (8 atoms, 5×5×5 k-mesh, bands at 4 k-points): 15 s on 4 vCPUs (AMD EPYC).", "Our DFT code, r²SCAN DFPT Γ-point phonons, permittivity and Born charges with their ground state (8 atoms, 75 k-points, further k-points of its own for the field's response): 47 s on 16 vCPUs (AMD EPYC).", "pydefect, finite-size charge corrections, 9 runs: 3 s each on 4 vCPUs (AMD EPYC), summing to 27 s.", "Its runs, timed or not, include those on the perfect crystal, and the semilocal search for the defect's structures."]}}